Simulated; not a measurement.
{"film": "amorphous In–Zn oxide (In:Zn = 2:1)", "defect": "two H in an oxygen vacancy", "method": "Plane-wave PAW DFT in VASP 6.6.1, with the potentials In_d, Ga_d_GW, Zn, O and H, at 450 eV, in a periodic amorphous cell of about 72 metal atoms, made self-consistent at the one k-point (¼, ¼, ¼). Each run begins with a rough one in PBEsol, which in a charged cell gives a BRMIX warning, as it starts from neutral atoms. Every run is a single point at a structure that r²SCAN relaxed in our DFT code, in a cell that a learned potential had quenched. A defect's structure is a minimum from a search about one site. It needn't be the lowest there, nor its charge the stable one. The cell has one defect for about 100 O, and a uniform background cancels any charge. Its O are matched to the perfect film's by the least movement, which also names any vacant site, and a distance from the defect is from the nearest of that site and its H. r²SCAN and LAK are meta-GGAs, and HSE06 is a screened hybrid. A quadrupole coupling, as NMR sees it, is C_Q = eQV_zz/h, where V_zz is the largest principal value in size of the electric field gradient at the nucleus, with the atoms at rest and no spin. η is that tensor's asymmetry, from 0 to 1, and near 1 the sign of C_Q means little. Q is 2.85783 for ²H, −25.58 for ¹⁷O, 772 for ¹¹⁵In, 107 for ⁷¹Ga and 122 for ⁶⁷Zn, in mb (Pyykkö, Mol. Phys. 116, 1328, 2018), the last good to 8%. The cores are frozen, so their polarisation is left out. The atoms described are any H, any hydroxyl's O, the nearest metal to any H on metal and, where electrons are trapped, the nearby metal or pair of metals whose spheres gain most s electrons in r²SCAN. Beside an H, those must also match the metals that hold the electrons in our DFT code. If that leaves no O or no metal, the most changed one is added, which is that within 4 Å whose 1s level the defect moves most, up or down. In, Ga and Zn count as bonded to O within 2.65, 2.35 and 2.5 Å, and to H within 2.45, 2.2 and 2.25, and H to O within 1.3.", "film's_making": "The film is modelled by 8 cubic, periodic and stoichiometric cells of 168 atoms, with no surface and no hydrogen of their own. A learned potential cooled each from a melt, at 30 K/ps from 1,900 to 700 K, at no pressure. Most compositions were cooled more slowly, but those like this one then tend to crystallise. r²SCAN relaxed the cells to zero pressure, though a cube keeps a shear stress of about 1 GPa, and aged them: it put a vacancy (neutral, and +2) or a proton at each O, or a hydride beside each metal atom, relaxed, undid that and relaxed again, and kept any form that was over 0.04 eV lower with no O–O or metal–metal bond. A wider search can still find lower ones. A sputtered or ALD film isn't made so, and its structure may differ.", "known_errors": "Against PySCF's r²SCAN with all electrons in 11 small molecules, the gradients at In, Ga and Zn were on average 10 to 12% too small with the usual potentials, and 2 to 4% with semicore ones, which free the next s and p shells. With either they were about 4% too small at O, and 3% too large at H. In four cells of amorphous InGaZnO₄, semicore potentials raised In's by 10%, Ga's by 9% and Zn's by 4%. No value here is corrected for that. In five defects' cells with the usual potentials, a cutoff of 600 eV or four k-points moved an element's in r²SCAN by under 1% on average. No larger cell was tried, and no second code has repeated a film.", "lab_check": "Against seven measured couplings of Zn, Ga and O in crystalline oxides and hydroxides, r²SCAN's median miss was 20%, which misses our bar of 15%, LAK's 20% and HSE06's 18%. r²SCAN's were 20 to 26% too small at three Ga, 43% at the one Zn, and up to 17% too large at three O. With semicore potentials, which we tried afterwards, its median miss was 18%. We found none at In or H, or in a film.", "series": "Quadrupole couplings: pairs of H in oxygen vacancies in amorphous In–Zn oxide (In:Zn = 2:1)", "cell": {"name": "cell 6, site 77", "atoms_with_no_defect": "In48 Zn24 O96", "side_Å": 13.01, "film's_density_g/cm³": 6.48}, "charge": "0", "hydrogen_is": "two H on metals", "metals_about_the_vacant_site_in_the_perfect_film": "InZn2", "atoms_within_4_Å_of_the_defect_or_described_below,_by_their_numbers_in_this_cell,_xyz_in_Å": "the vacant site: -0.49 1.36 -2.02; H 167: 0.00 0.00 0.00; H 168: -0.32 1.96 -1.61; Zn 71: 0.56 -0.30 -1.47; Zn 67: 1.18 -0.30 1.07; In 41: -1.58 3.14 -1.80; O 125: 0.80 0.24 -3.24; Zn 49: 1.26 2.10 -3.40; O 101: -2.17 -0.80 0.78; Zn 52: -1.38 0.24 2.23; O 84: -0.74 1.94 1.72; O 112: 2.08 3.14 -2.03; O 77: -0.56 -2.14 -1.65; O 95: 2.37 1.36 0.76; Zn 54: -1.57 -2.48 0.01; O 147: -3.35 1.86 -1.56; Zn 51: 1.16 4.46 -0.99; O 150: 0.43 -0.77 2.84; O 140: -0.02 2.13 -4.90; O 99: 2.30 -1.14 -1.69; O 130: -0.47 5.02 -1.95; O 118: -2.49 3.12 -3.72; O 121: 2.71 -1.46 1.47; O 76: -2.48 4.15 -0.13; In 36: -3.52 1.07 -3.62; In 28: 0.05 -0.05 -5.12; In 19: -3.48 0.13 -0.42; In 40: 1.25 2.55 2.22; O 152: -3.40 -0.74 -2.44; O 142: 0.89 4.34 0.90; O 113: -2.14 -0.21 -4.93; Zn 69: 3.31 2.24 -0.78; In 27: -1.88 -1.84 -3.36; Zn 64: -1.10 3.67 -4.96", "nuclei": [{"nucleus": "²H of atom 167", "is": "an H on metal", "neighbours_(and_how_many_O_each_metal_has)": "Zn at 1.60 Å (3 O), Zn at 1.62 Å (3 O); nearest O at 2.44 and 2.69 Å", "C_Q_MHz": {"r²SCAN": 0.064, "LAK": 0.066, "HSE06": 0.066}, "η": {"r²SCAN": 0.73, "LAK": 0.74, "HSE06": 0.73}}, {"nucleus": "²H of atom 168", "is": "an H on metal", "neighbours_(and_how_many_O_each_metal_has)": "In at 1.74 Å (4 O); nearest O at 2.62 and 2.71 Å", "C_Q_MHz": {"r²SCAN": 0.062, "LAK": 0.064, "HSE06": 0.062}, "η": {"r²SCAN": 0.08, "LAK": 0.08, "HSE06": 0.09}}, {"nucleus": "¹⁷O of atom 101", "is": "the most changed O within 4 Å", "neighbours_(and_how_many_O_each_metal_has)": "Zn at 1.94 Å (4 O), Zn at 1.95 Å (4 O), In at 2.01 Å (5 O)", "from_the_defect_Å": 2.44, "in_the_perfect_film": "Zn at 2.01 Å (4 O), Zn at 2.05 Å (4 O), In at 2.08 Å (5 O), Zn at 2.11 Å (4 O)", "moved_from_there_Å": 0.67, "in_the_perfect_film_in_r²SCAN": {"C_Q_MHz": -3.06, "η": 0.31}, "C_Q_MHz": {"r²SCAN": 5.34, "LAK": 4.95, "HSE06": 5.58}, "η": {"r²SCAN": 0.52, "LAK": 0.53, "HSE06": 0.55}}, {"nucleus": "⁶⁷Zn of atom 71", "is": "the nearest metal to an H on metal", "neighbours": "O at 1.87, 1.95 and 2.16 Å; H at 1.60 Å; nearest metal Zn at 2.61 Å", "from_the_defect_Å": 1.6, "in_the_perfect_film": "O at 1.87, 1.98, 2.08 and 2.11 Å; nearest metal Zn at 2.71 Å", "moved_from_there_Å": 0.84, "in_the_perfect_film_in_r²SCAN": {"C_Q_MHz": -25.7, "η": 0.91}, "C_Q_MHz": {"r²SCAN": -31.1, "LAK": -31.7, "HSE06": -33.0}, "η": {"r²SCAN": 0.59, "LAK": 0.59, "HSE06": 0.57}}, {"nucleus": "¹¹⁵In of atom 41", "is": "the nearest metal to an H on metal", "neighbours": "O at 2.13, 2.15, 2.19 and 2.20 Å; H at 1.74 Å; nearest metal Zn at 3.15 Å", "from_the_defect_Å": 1.74, "in_the_perfect_film": "O at 2.04, 2.14, 2.16, 2.16 and 2.17 Å; nearest metal Zn at 3.18 Å", "moved_from_there_Å": 0.09, "in_the_perfect_film_in_r²SCAN": {"C_Q_MHz": -193, "η": 0.81}, "C_Q_MHz": {"r²SCAN": -262, "LAK": -258, "HSE06": -273}, "η": {"r²SCAN": 0.36, "LAK": 0.36, "HSE06": 0.38}}], "other_atoms_within_4_Å": {"columns": "the atom (and its neighbours), its distance from the defect in Å, C_Q in MHz in the perfect film in r²SCAN, the same here in r²SCAN, LAK and HSE06, and η here in r²SCAN", "rows": ["Zn 67 (3 O and 1 H, was 4 O) 1.62 -22.0 24.6 25.2 25.2 0.79", "O 125 (InZn2, was In2Zn2) 2.11 4.07 4.54 4.31 4.72 0.40", "Zn 49 (4 O, was 5 O) 2.35 -19.9 35.9 36.5 36.4 0.58", "Zn 52 (4 O) 2.64 -29.7 31.3 31.8 31.9 0.74", "O 84 (In2Zn) 2.69 4.50 5.26 4.98 5.45 0.37", "O 112 (InZn3) 2.71 1.22 -1.42 -1.36 -1.39 0.49", "O 77 (In2Zn2) 2.76 1.88 2.47 2.32 2.64 0.74", "O 95 (In2Zn2) 2.84 -2.16 -2.13 -2.05 -2.13 0.72", "Zn 54 (4 O) 2.94 -15.8 16.2 16.5 16.5 0.35", "O 147 (In4) 2.94 2.10 2.19 1.96 2.36 0.18", "Zn 51 (4 O) 2.97 -17.1 21.8 22.2 22.1 0.81", "O 150 (In2Zn2) 2.97 3.80 3.75 3.59 3.89 0.64", "O 140 (InZn3) 3.02 4.08 2.66 2.51 2.77 0.53", "O 99 (In2Zn2) 3.08 5.73 2.98 2.88 3.07 0.24", "O 130 (In2Zn2) 3.09 -2.40 1.34 1.27 1.47 0.98", "O 118 (In3Zn) 3.16 2.25 3.01 2.80 3.21 0.66", "O 121 (In3Zn) 3.41 3.61 3.18 2.97 3.30 0.81", "O 76 (In4) 3.41 -2.08 -2.51 -2.35 -2.63 0.97", "In 36 (6 O, was 5 O) 3.44 221 -260 -258 -274 0.49", "In 28 (6 O) 3.45 -130 -196 -195 -207 0.80", "In 19 (5 O) 3.51 165 -232 -230 -249 0.86", "In 40 (6 O) 3.61 187 165 163 177 0.92", "O 152 (In3Zn) 3.61 1.23 0.40 -0.41 0.52 0.92", "O 142 (In3Zn) 3.66 2.90 2.98 2.78 3.14 0.66", "O 113 (In4) 3.69 2.34 2.68 2.44 2.92 0.55", "Zn 69 (4 O) 3.74 -12.7 13.8 14.1 14.2 0.89", "In 27 (5 O) 3.74 -206 -253 -251 -266 0.18", "Zn 64 (4 O) 3.79 -12.8 -13.2 -13.4 -13.7 0.95"]}, "run_times": ["r²SCAN ground state, with core levels and field gradients, in VASP, 2 runs (168 to 169 atoms): 589 to 744 s each on 16 vCPUs (AMD EPYC, Intel Xeon).", "LAK ground state, with core levels and field gradients, in VASP (169 atoms): 538 s on 16 vCPUs (AMD EPYC).", "HSE06 ground state, with core levels and field gradients, in VASP (169 atoms): 2,699 s on 16 vCPUs (Intel Xeon)."]}